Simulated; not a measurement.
{"formula": "NbP", "space_group": "P-6m2", "property": "Bader charges", "method": {"name": "r²SCAN, with Bader's analysis of the density", "program": "our DFT code", "known_error": "In our tests on over 100 crystals, our DFT code's and VASP's mean charges of an element differed by 0.01 e in the median, and by about 0.3 e at most, in perchlorates, where our DFT code's match a calculation with all the electrons."}, "notes": ["A Bader charge is not an oxidation state: in a salt it's usually smaller, and in an alloy it also counts how the atoms share the space.", "Our own script averages the atoms' charges, and gives any maximum of the density on a bond between two like atoms of a non-metal or metalloid to those atoms.", "Electrons between the atoms, as in an electride, count as an atom's unless the density has a maximum there."], "caution": "The crystal's structure or ground state is in some doubt; see the notes after the results.", "values": {"mean_charges_e": {"Nb": 1.23, "P": -1.23}, "mean_basin_volumes_Å3": {"Nb": 14.1, "P": 18.0}}, "structure": {"cell": {"a": 3.334, "c": 3.327}, "sites": [["Nb", "1a", 0, 0, 0], ["P", "1d", "1/3", "2/3", 0.5]], "relaxed_in": "r²SCAN", "starting_structure": "a calculated one from the Open Quantum Materials Database"}, "ground_state": {"method": "r²SCAN", "program": "our DFT code", "energy_above_hull_meV_per_atom": 11, "magnetic_order": "none"}, "notes_on_the_results": {"notes": ["The remaining notes are on the crystal's structure and ground state.", "The crystal lies 11 meV per atom above another structure of this formula, one from the Materials Project in space group I4_1md."]}, "run_times": {"this_property": ["Our DFT code, r²SCAN single point with Bader charges (2 atoms, 20×20×20 k-mesh): 9 s on 4 vCPUs (AMD EPYC)."]}}